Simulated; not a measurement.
{"formula": "Ni3PtSi4", "space_group": "P2_1/m", "property": "surface energy and work function", "of": {"face": "(1 0 0)", "terminations": ["half a plane of Si, with 2 Si at 0.68 Å beneath it as cut", "half a plane of Si, with Si at 0.12 Å and Ni2Pt2 at 1.05 Å beneath it as cut"]}, "method": {"name": "r²SCAN on a slab", "program": "dft", "known_error": "In our r²SCAN tests, work functions were 0.2 eV too low on average and up to 0.7 (37 faces of 16 crystals), and five elements' mean surface energies within 21% of measurement; compounds' are untested."}, "notes": ["The slab has no spin, so any moment that Ni would take up at the face is left out.", "The surface stress is rough: in our test on one face of a metal, it went from 0.8 to 1.9 N/m with the mesh and the thickness.", "The cut leaves half of one plane on each side, and a face that ends in a whole plane can have very different values.", "The cut breaks 19.2 Ni–Si (2.26 to 2.45 Å), 11.5 Pt–Si (2.39 to 2.54 Å), 5.1 Ni–Ni (2.68 to 2.71 Å) and 5.1 Ni–Pt (2.69 to 2.70 Å) bonds per nm², for the two new faces together.", "The slab's two sides differ, so its energy and stress are their means, and any pair of numbers is in the order of the terminations.", "The slab is bare and stoichiometric. A learned potential (PET-OMat) chose its cut and starting positions, from which r²SCAN relaxed it, with its middle held. A reconstruction may have been missed, and no other thickness was tried.", "The values leave out spin–orbit coupling."], "structure": {"cell": {"a": 5.217, "b": 3.423, "c": 11.401, "beta": 90.28}, "sites": [["Ni", "2e", 0.0028, 0.25, 0.3506], ["Ni", "2e", 0.5063, 0.25, 0.9011], ["Ni", "2e", 0.5065, 0.25, 0.4096], ["Pt", "2e", 0.0048, 0.25, 0.8423], ["Si", "2e", 0.1781, 0.25, 0.5401], ["Si", "2e", 0.2009, 0.25, 0.0415], ["Si", "2e", 0.6632, 0.25, 0.219], ["Si", "2e", 0.676, 0.25, 0.6957]], "relaxed_in": "r²SCAN", "starting_structure": "an ordered model of a disordered alloy, made by putting other elements into a structure from the Materials Project or the Crystallography Open Database and relaxing it with the learned potential PET-OMat", "slab": {"atoms": 64, "thickness_A": 10.4, "surface_cell": {"a": 6.85, "b": 11.4, "gamma": 90.0}}}, "values": {"mean_surface_energy_J_per_m2": 2.15, "work_function_eV": [4.89, 4.93], "mean_tensile_surface_stress_averaged_over_directions_N_per_m": 2.5, "outer_atoms_move_out_from_slab_middle_A": [{"Si": -0.09}, {"Si": -0.22}]}, "ground_state": {"method": "r²SCAN", "program": "dft", "energy_above_hull_meV_per_atom": 6, "magnetic_order": "none"}, "notes_on_the_results": {"notes": ["Another cut of this face gives 2.13 J/m², as the mean of its two sides."]}, "run_times": {"this_property": ["The learned potential PET-OMat, first guess at the structure, which DFT may not use (16 atoms): 10 s on 4 vCPUs (AMD EPYC).", "The learned potential PET-OMat, screening and relaxations of candidate slabs, 3 runs (at most 112 atoms): from 36 s (1 face) to 7.6 min (14 faces) on 16 vCPUs, summing to 10 min.", "r²SCAN relaxation in a fixed cell, 4 runs (cell with vacuum): from 30 s (32 atoms, 42 k-points, 6 steps) to 2.3 min (64 atoms, 24 k-points, 5 steps) on 16 vCPUs, summing to 5.1 min.", "r²SCAN single point, 8 runs: from 33 s (16 atoms, 1,040 k-points) to 2.1 min (64 atoms, 55 k-points, cell with vacuum) on 16 vCPUs, summing to 10 min.", "Together these used 6.7 vCPU-hours.", "These runs were for 4 cuts of its faces together."]}}